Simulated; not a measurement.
{"subject": "A step of wet etching: the Sn–O bond of Sn(OH)₃–OSn(OH)₃, attacked in water by HF with H₃O⁺, with 3 further water molecules", "context": "The cluster is a free molecule that stands for one site of SnO₂, with no lattice to hold it. A metal starts with at most four neighbours here, fewer than it has in many solids, and so may react far more easily than its film. Its levels include its uptake of water, which is taken to be fast, so they aren't like for like with a nonmetal's. It can take up only the case's own few waters, which it shares with any second metal, so it may still have too few. The etchant is met in acidified HF. Clusters and etchants are crossed systematically, so this needn't be a workable etch, and one step's rate isn't a film's etch rate.", "cluster_smiles": "[OH][Sn]([OH])([OH])[O:2][Sn:1]([OH])([OH])[OH]", "etchant_smiles": "[FH:3].[OH3+]", "numbered_atoms": "1 is the centre, 2 leaves it, and 3 or an atom like it attacks. Protons on N, O, S and halogens are free to move, so the names are of the starting forms.", "total_charge": 1, "method": {"search": "A learned potential (OrbMol-v2), with a correction for the solvent that we fitted to DFT, searched at random for the complexes, intermediates and saddles, with protons passing directly or by way of the other molecules. It kept only paths on which the named etchant breaks the named bond, though a water may bind the centre too, and which leave the cluster's other bonds whole. So an attack by another of the molecules, on another bond or on a capping group may be faster. It also left out structures with a further bridge to a metal, which can be much lower. Most of that search ran on a quicker network that we taught to copy the potential, which then refined the lowest. A second search tried more of the waters on each metal, and other ways of sharing them and their protons, at the minima and saddles of the likelier paths, and a third did so again at those that then seemed to decide the barrier. DFT converged those that seemed clearly lower, and ωB97M-V chose among them. B3LYP-D4 binds each of a metal's ligands about 10 kJ/mol more weakly than ωB97M-V. That, and its liking for H₃O⁺, were then allowed for in choosing those forms, the paths and the side wells. All structures are closed shells, so no path by way of radicals, or of the solid's own electrons and holes, was searched.", "structures_and_vibrations": "B3LYP-D4 in PySCF, in a C-PCM continuum of water with SMD's radii (but at least 2 Å for metals), then converged the lowest candidates, followed each saddle downhill to both its ends by relaxations in short steps, and gave the vibrations, by differences of its forces. Its basis is def2-SVP on H to F, and def2-TZVP on heavier atoms without the main groups' f functions, with diffuse functions on N, chalcogens and halogens. Every structure, vibration and energy here is from DFT or beyond. ", "energies": "Final energies are single points by PySCF, in the def2-TZVPD basis with density fitting, in SMD's continuum of water at 25 °C, with SMD18's radii for Br and I and at least 2 Å for each metal. Elements past Kr have def2's scalar-relativistic core potentials, and there is no other relativity, no spin–orbit coupling and no counterpoise correction. The second continuum is C-PCM, with 1.2 times the van der Waals radii (1.32 Å for H, and at least 2.4 Å for metals) and no surface tensions. The values in a vacuum are on the same structures. There most ions with two or more negative charges don't bind their last electrons, which only the basis holds in. CCSD(T) is a composite estimate of its basis limit in a vacuum, with ωB97M-V's solvation energy added: Hartree–Fock in quadruple zeta, MP2's correlation extrapolated from triple and quadruple zeta (both by PySCF), and Psi4's DLPNO-CCSD(T) less its local MP2 in triple zeta, with its normal cut-offs, but for a tight one on pairs and looser ones on triples. The bases are jun-cc-pV(n+d)Z for H, B to F and Al to Cl, cc-pwCVnZ for the d block, and aug-cc-pwCVnZ less its highest diffuse shell for the heavier p block, with core potentials from Cu on. The d block's outer cores and the heavier p block's d shells are correlated, and other cores are frozen. On 14 small reactions of ours, the local approximation was 0.014 eV (0.6% of their mean size) from canonical CCSD(T) on average, and at most 0.04 eV (3%), and bound every complex a little too weakly.", "charges_and_bond_orders": "Charges, Wiberg's bond orders (both in intrinsic atomic orbitals) and frontier levels are ωB97M-V's in SMD. Atoms are numbered by their lines in that point's own structure, and angles are in degrees.", "free_energies": "A free energy adds to each method's energy the zero-point and thermal terms of a rigid rotor and harmonic oscillator, with Grimme's free-rotor entropy for soft modes, at 1 mol/L. Each state is the lowest arrangement that was found for it, with no symmetry number or entropy of conformers, so values are for one bond. Changes of conformer and of hydrogen bonds, the moves of protons away from an intermediate's centre or within the reactants' and products' complexes, and a metal's uptake of water are all taken to be fast.", "barriers_and_rates": "The barrier is the largest rise in free energy along the path, from the separate reactants, their complex, or any intermediate that is reached before that rise's top. B3LYP-D4, with estimated thermal terms, judges which minima off the path are so reached. But where such a minimum seemed deep enough to raise the barrier, and its way in lay within about 30 kJ/mol of that top, ωB97M-V at 25 °C settles it for all methods. Every method's barrier is along the path that is lowest by ωB97M-V, which needn't be its own lowest. Rates are Eyring's, with no tunnelling or recrossing. The continuum is that of pure water at 25 °C at every temperature, which is a rough stand-in for a hot or concentrated bath, and its own entropy is counted in the energy. Bringing molecules together costs a gas's entropy here, so a barrier from the separate reactants probably grows too fast with temperature, by roughly 15 kJ/mol in 100 K, and these rates give no reliable activation energy."}, "known_errors": "These calculations missed their check against measurements, in every method. On 31 measured rates of molecules in water, ωB97M-V's barriers are 13 kJ/mol (17%) off on average, which is over a hundredfold in rate. It orders 49 of 53 clearly different pairs of molecules' rates rightly, but its differences are about as far off as the measured ones are large. Against 19 etch rates of Si, Ge and their compounds, each taken as one site's barrier, it's 27 kJ/mol (30%) off, and orders only 16 of 21 clear pairs rightly, so it doesn't predict selectivities. Its 22 activation energies are 30 kJ/mol (51%) too low on average. No molecule tested an oxidation, fluoride's attack on Si, or any bond of Si or Ge but Si–O, and nothing tested HfO₂, ZrO₂, a low-k film or any III–V compound but AlN. For metals, ωB97M-V's barriers are 15 kJ/mol (29%) too low on average for eight exchanges on dissolved Al and Ga. Against nine etch rates of metals' oxides they are 44 (54%) too low, and order only 8 of 14 clear pairs rightly. In our own tests, three new searches in place of the one, with an earlier and less thorough way of following them up, moved 102 barriers by 4 kJ/mol (6%) on average, 13 of them by over 10, and by at most 26. Converging and vibrating the structures again in a triple-zeta basis on every atom moved 21 smaller cases' barriers by 1.2 kJ/mol (1.4%) on average, and by at most 4. The forces leave out the grid's response. Adding it, on a finer grid, moved 34 structures' free energies by 0.3 kJ/mol on average (0.4% of a typical barrier), and by at most 3.", "separate_reactants": {"about": "The zero of every level is the cluster alone at 1 mol/L, and the etchant together with its waters at 1 mol/L, each in the continuum. That leaves out the coming together of HF and H₃O⁺ from a dilute bath, whose free energy is +21 kJ/mol by ωB97M-V at 1 mol/L, from three waters round each. Its metal has taken up no more water there, so the other levels include any that it then binds.", "cluster": {"centre": "Sn6", "centre's_charge": 2.04, "centre's_neighbours": [{"atoms": "Sn6–O5", "group": "O(Sn), which leaves", "length_ang": 1.967, "bond_order": 0.71, "charge": -1.03, "hydrogen_bonds_accepted": 0}, {"atoms": "Sn6–O7", "group": "OH", "length_ang": 1.975, "bond_order": 0.72, "charge": -0.91, "hydrogen_bonds_accepted": 0, "angle_from_the_leaving_atom": 105}, {"atoms": "Sn6–O8", "group": "OH", "length_ang": 1.995, "bond_order": 0.66, "charge": -0.9, "hydrogen_bonds_accepted": 1, "angle_from_the_leaving_atom": 103}, {"atoms": "Sn6–O9", "group": "OH", "length_ang": 1.979, "bond_order": 0.71, "charge": -0.91, "hydrogen_bonds_accepted": 0, "angle_from_the_leaving_atom": 114}], "highest_filled_eV": -11.376, "lowest_empty_eV": -0.592}, "etchant_with_its_waters": {"molecules": "HF + H₃O⁺ + 3 H₂O", "highest_filled_eV": -12.274, "imaginary_modes_counted_as_real_per_cm": ["30i"]}}, "mechanism": "binding first: the metal takes a new group, beside its waters or in place of one, and the bond breaks afterwards", "lowest_path_found": [{"point": "the reactants' complex", "molecules": "Sn₂H₁₆O₁₁²⁺ + F⁻", "free_energy_at_25_C_kJ_per_mol": {"ωB97M-V": -118.1, "PBE0-D3(BJ)": -94.1, "r²SCAN-D4": -123.3, "LC-ωPBE-D3(BJ)": -113.0, "ωB97M-V in C-PCM": -121.1}, "energy_without_thermal_terms_by_ωB97M-V_kJ_per_mol": -204.8, "centre": "Sn6", "centre's_charge": 2.01, "centre's_neighbours": [{"atoms": "Sn6–O5", "group": "OH(Sn), which leaves", "length_ang": 2.083, "bond_order": 0.45, "charge": -0.84, "hydrogen_bonds_accepted": 0}, {"atoms": "Sn6–O8", "group": "OH₂", "length_ang": 2.145, "bond_order": 0.39, "charge": -0.73, "hydrogen_bonds_accepted": 0, "angle_from_the_leaving_atom": 91}, {"atoms": "Sn6–O9", "group": "OH", "length_ang": 1.995, "bond_order": 0.67, "charge": -0.93, "hydrogen_bonds_accepted": 0, "angle_from_the_leaving_atom": 168}, {"atoms": "Sn6–O11", "group": "OH₂", "length_ang": 2.116, "bond_order": 0.43, "charge": -0.75, "hydrogen_bonds_accepted": 0, "angle_from_the_leaving_atom": 82}, {"atoms": "Sn6–O13", "group": "OH", "length_ang": 2.026, "bond_order": 0.58, "charge": -0.88, "hydrogen_bonds_accepted": 1, "angle_from_the_leaving_atom": 85}, {"atoms": "Sn6–O14", "group": "OH₂", "length_ang": 2.211, "bond_order": 0.32, "charge": -0.69, "hydrogen_bonds_accepted": 0, "angle_from_the_leaving_atom": 84}]}, {"point": "saddle 1", "what": "Between the two ends of its descents, Sn6–F10 forms, H16 moves from O3 to O13 and H26 moves from F10 to O12.", "unstable_mode_per_cm": "52i", "that_mode_mostly_changes": ["Sn6–F10"], "free_energy_at_25_C_kJ_per_mol": {"ωB97M-V": -81.9, "PBE0-D3(BJ)": -60.6, "r²SCAN-D4": -83.8, "LC-ωPBE-D3(BJ)": -75.7, "ωB97M-V in C-PCM": -85.7}, "energy_without_thermal_terms_by_ωB97M-V_kJ_per_mol": -163.6, "centre": "Sn6", "centre's_charge": 1.98, "centre's_neighbours": [{"atoms": "Sn6–O5", "group": "OH(Sn), which leaves", "length_ang": 2.159, "bond_order": 0.38, "charge": -0.84, "hydrogen_bonds_accepted": 0}, {"atoms": "Sn6–O8", "group": "OH", "length_ang": 1.999, "bond_order": 0.66, "charge": -0.94, "hydrogen_bonds_accepted": 0, "angle_from_the_leaving_atom": 86}, {"atoms": "Sn6–O9", "group": "OH", "length_ang": 2.016, "bond_order": 0.61, "charge": -0.89, "hydrogen_bonds_accepted": 1, "angle_from_the_leaving_atom": 83}, {"atoms": "Sn6–F10", "group": "FH", "length_ang": 3.171, "bond_order": 0.04, "charge": -0.57, "hydrogen_bonds_accepted": 0, "angle_from_the_leaving_atom": 90}, {"atoms": "Sn6–O11", "group": "OH", "length_ang": 2.024, "bond_order": 0.63, "charge": -0.95, "hydrogen_bonds_accepted": 0, "angle_from_the_leaving_atom": 170}, {"atoms": "Sn6–O13", "group": "OH", "length_ang": 2.03, "bond_order": 0.57, "charge": -0.85, "hydrogen_bonds_accepted": 1, "angle_from_the_leaving_atom": 82}], "other_changing_bonds": [{"atoms": "O3–H16", "length_ang": 1.047, "bond_order": 0.61}, {"atoms": "F10–H26", "length_ang": 1.001, "bond_order": 0.57}, {"atoms": "O12–H26", "length_ang": 1.44, "bond_order": 0.24}, {"atoms": "O13–H16", "length_ang": 1.473, "bond_order": 0.21}]}, {"point": "intermediate 1", "what": "an intermediate with the bond whole, and a new group other than water on the metal", "molecules": "Sn₂H₁₄O₁₀F⁺ + H₂O", "free_energy_at_25_C_kJ_per_mol": {"ωB97M-V": -147.0, "PBE0-D3(BJ)": -118.6, "r²SCAN-D4": -147.8, "LC-ωPBE-D3(BJ)": -137.2, "ωB97M-V in C-PCM": -154.1}, "energy_without_thermal_terms_by_ωB97M-V_kJ_per_mol": -244.2, "centre": "Sn6", "centre's_charge": 2.03, "centre's_neighbours": [{"atoms": "Sn6–O5", "group": "OH(Sn), which leaves", "length_ang": 2.094, "bond_order": 0.44, "charge": -0.84, "hydrogen_bonds_accepted": 0}, {"atoms": "Sn6–O8", "group": "OH", "length_ang": 2.039, "bond_order": 0.56, "charge": -0.88, "hydrogen_bonds_accepted": 1, "angle_from_the_leaving_atom": 85}, {"atoms": "Sn6–O9", "group": "OH", "length_ang": 2.003, "bond_order": 0.65, "charge": -0.94, "hydrogen_bonds_accepted": 0, "angle_from_the_leaving_atom": 170}, {"atoms": "Sn6–F10", "group": "F", "length_ang": 1.997, "bond_order": 0.49, "charge": -0.67, "hydrogen_bonds_accepted": 0, "angle_from_the_leaving_atom": 89}, {"atoms": "Sn6–O11", "group": "OH₂", "length_ang": 2.189, "bond_order": 0.35, "charge": -0.71, "hydrogen_bonds_accepted": 0, "angle_from_the_leaving_atom": 81}, {"atoms": "Sn6–O13", "group": "OH₂", "length_ang": 2.178, "bond_order": 0.35, "charge": -0.73, "hydrogen_bonds_accepted": 0, "angle_from_the_leaving_atom": 88}]}, {"point": "saddle 2", "what": "Between the two ends of its descents, Sn6–O5 breaks.", "unstable_mode_per_cm": "90i", "that_mode_mostly_changes": ["O5–Sn6"], "free_energy_at_25_C_kJ_per_mol": {"ωB97M-V": -100.2, "PBE0-D3(BJ)": -77.2, "r²SCAN-D4": -103.2, "LC-ωPBE-D3(BJ)": -92.0, "ωB97M-V in C-PCM": -108.0}, "energy_without_thermal_terms_by_ωB97M-V_kJ_per_mol": -188.2, "centre": "Sn6", "centre's_charge": 2.03, "centre's_neighbours": [{"atoms": "Sn6–O5", "group": "OH(Sn), which leaves", "length_ang": 3.138, "bond_order": 0.05, "charge": -0.92, "hydrogen_bonds_accepted": 0}, {"atoms": "Sn6–O8", "group": "OH", "length_ang": 2.015, "bond_order": 0.6, "charge": -0.86, "hydrogen_bonds_accepted": 1, "angle_from_the_leaving_atom": 72}, {"atoms": "Sn6–O9", "group": "OH", "length_ang": 1.987, "bond_order": 0.69, "charge": -0.93, "hydrogen_bonds_accepted": 0, "angle_from_the_leaving_atom": 175}, {"atoms": "Sn6–F10", "group": "F", "length_ang": 2.01, "bond_order": 0.48, "charge": -0.67, "hydrogen_bonds_accepted": 0, "angle_from_the_leaving_atom": 85}, {"atoms": "Sn6–O11", "group": "OH", "length_ang": 2.009, "bond_order": 0.62, "charge": -0.88, "hydrogen_bonds_accepted": 2, "angle_from_the_leaving_atom": 62}, {"atoms": "Sn6–O13", "group": "OH₂", "length_ang": 2.142, "bond_order": 0.39, "charge": -0.74, "hydrogen_bonds_accepted": 0, "angle_from_the_leaving_atom": 89}]}, {"point": "the products' complex", "molecules": "SnH₈O₆ + SnH₈O₅F⁺", "free_energy_at_25_C_kJ_per_mol": {"ωB97M-V": -133.1, "PBE0-D3(BJ)": -107.1, "r²SCAN-D4": -137.0, "LC-ωPBE-D3(BJ)": -127.2, "ωB97M-V in C-PCM": -146.3}, "energy_without_thermal_terms_by_ωB97M-V_kJ_per_mol": -208.7, "centre": "Sn6", "centre's_charge": 2.04, "centre's_neighbours": [{"atoms": "Sn6–O5", "group": "OH(Sn), which leaves", "length_ang": 3.909, "bond_order": 0, "charge": -0.86, "hydrogen_bonds_accepted": 1}, {"atoms": "Sn6–O7", "group": "OH", "length_ang": 1.997, "bond_order": 0.66, "charge": -0.94, "hydrogen_bonds_accepted": 0}, {"atoms": "Sn6–O8", "group": "OH₂", "length_ang": 2.137, "bond_order": 0.39, "charge": -0.74, "hydrogen_bonds_accepted": 0}, {"atoms": "Sn6–O9", "group": "OH₂", "length_ang": 2.226, "bond_order": 0.31, "charge": -0.69, "hydrogen_bonds_accepted": 0}, {"atoms": "Sn6–F10", "group": "F", "length_ang": 2.0, "bond_order": 0.48, "charge": -0.67, "hydrogen_bonds_accepted": 0}, {"atoms": "Sn6–O12", "group": "OH", "length_ang": 2.015, "bond_order": 0.58, "charge": -0.87, "hydrogen_bonds_accepted": 1}, {"atoms": "Sn6–O13", "group": "OH₂", "length_ang": 2.125, "bond_order": 0.4, "charge": -0.74, "hydrogen_bonds_accepted": 0}]}], "barrier": {"at_25_C_kJ_per_mol": {"ωB97M-V": 46.8, "PBE0-D3(BJ)": 41.4, "r²SCAN-D4": 44.6, "LC-ωPBE-D3(BJ)": 45.1, "ωB97M-V in C-PCM": 46.1}, "range_over_the_methods_kJ_per_mol": 5.4, "that_range_as_percent_of_ωB97M-V's_barrier": 12, "by_ωB97M-V_it_runs": "from intermediate 1 to saddle 2", "its_parts_by_ωB97M-V_kJ_per_mol": {"energy_in_a_vacuum": 30.6, "the_continuum": 25.3, "zero_point_energy": -7.4, "thermal_enthalpy": 0.5, "minus_T_times_entropy": -2.3}, "the_same_rise_by_the_structures'_B3LYP-D4_kJ_per_mol": 47.6}, "rates": [{"celsius": 25, "barrier_by_ωB97M-V_kJ_per_mol": 46.8, "log10_of_the_rate_per_second_with_1_mol_per_L_of_etchant_with_its_parts_together": {"ωB97M-V": 4.6, "PBE0-D3(BJ)": 5.5, "r²SCAN-D4": 5.0, "LC-ωPBE-D3(BJ)": 4.9, "ωB97M-V in C-PCM": 4.7}}, {"celsius": 80, "barrier_by_ωB97M-V_kJ_per_mol": 46.8, "log10_of_the_rate_per_second_with_1_mol_per_L_of_etchant_with_its_parts_together": {"ωB97M-V": 5.9, "PBE0-D3(BJ)": 6.7, "r²SCAN-D4": 6.3, "LC-ωPBE-D3(BJ)": 6.2, "ωB97M-V in C-PCM": 6.0}}], "another_path": {"mechanism": "binding first: the metal takes a new group, beside its waters or in place of one, and the bond breaks afterwards", "points": ["the reactants' complex", {"point": "saddle 3", "what": "Between the two ends of its descents, Sn6–F10 forms.", "unstable_mode_per_cm": "102i", "that_mode_mostly_changes": ["Sn6–F10"], "free_energy_at_25_C_kJ_per_mol": {"ωB97M-V": -78.0, "PBE0-D3(BJ)": -54.9, "r²SCAN-D4": -81.6, "LC-ωPBE-D3(BJ)": -68.0, "ωB97M-V in C-PCM": -90.4}, "energy_without_thermal_terms_by_ωB97M-V_kJ_per_mol": -169.9, "centre": "Sn6", "centre's_charge": 1.97, "centre's_neighbours": [{"atoms": "Sn6–O5", "group": "O(Sn), which leaves", "length_ang": 1.954, "bond_order": 0.72, "charge": -1.03, "hydrogen_bonds_accepted": 0}, {"atoms": "Sn6–O8", "group": "OH", "length_ang": 1.981, "bond_order": 0.7, "charge": -0.92, "hydrogen_bonds_accepted": 0, "angle_from_the_leaving_atom": 144}, {"atoms": "Sn6–O9", "group": "OH", "length_ang": 1.986, "bond_order": 0.68, "charge": -0.93, "hydrogen_bonds_accepted": 0, "angle_from_the_leaving_atom": 110}, {"atoms": "Sn6–F10", "group": "F", "length_ang": 2.86, "bond_order": 0.08, "charge": -0.65, "hydrogen_bonds_accepted": 3, "angle_from_the_leaving_atom": 80}, {"atoms": "Sn6–O11", "group": "OH₂", "length_ang": 2.225, "bond_order": 0.33, "charge": -0.71, "hydrogen_bonds_accepted": 0, "angle_from_the_leaving_atom": 84}, {"atoms": "Sn6–O13", "group": "OH₂", "length_ang": 2.186, "bond_order": 0.36, "charge": -0.72, "hydrogen_bonds_accepted": 0, "angle_from_the_leaving_atom": 90}]}, {"point": "intermediate 2", "what": "an intermediate with the bond whole, and a new group other than water on the metal", "molecules": "Sn₂H₁₄O₁₀F⁺ + H₂O", "free_energy_at_25_C_kJ_per_mol": {"ωB97M-V": -126.3, "PBE0-D3(BJ)": -97.1, "r²SCAN-D4": -128.6, "LC-ωPBE-D3(BJ)": -115.5, "ωB97M-V in C-PCM": -142.7}, "energy_without_thermal_terms_by_ωB97M-V_kJ_per_mol": -216.5, "centre": "Sn6", "centre's_charge": 2.0, "centre's_neighbours": [{"atoms": "Sn6–O5", "group": "O(Sn), which leaves", "length_ang": 1.96, "bond_order": 0.71, "charge": -1.05, "hydrogen_bonds_accepted": 0}, {"atoms": "Sn6–O8", "group": "OH", "length_ang": 1.991, "bond_order": 0.67, "charge": -0.93, "hydrogen_bonds_accepted": 0, "angle_from_the_leaving_atom": 169}, {"atoms": "Sn6–O9", "group": "OH₂", "length_ang": 2.167, "bond_order": 0.37, "charge": -0.73, "hydrogen_bonds_accepted": 0, "angle_from_the_leaving_atom": 95}, {"atoms": "Sn6–F10", "group": "F", "length_ang": 2.024, "bond_order": 0.44, "charge": -0.64, "hydrogen_bonds_accepted": 1, "angle_from_the_leaving_atom": 92}, {"atoms": "Sn6–O11", "group": "OH₂", "length_ang": 2.196, "bond_order": 0.34, "charge": -0.73, "hydrogen_bonds_accepted": 0, "angle_from_the_leaving_atom": 87}, {"atoms": "Sn6–O13", "group": "OH₂", "length_ang": 2.227, "bond_order": 0.31, "charge": -0.69, "hydrogen_bonds_accepted": 0, "angle_from_the_leaving_atom": 86}]}, {"point": "saddle 4", "what": "Between the two ends of its descents, H16 moves from O3 to O5 and H21 moves from O14 to O3.", "unstable_mode_per_cm": "491i", "that_mode_mostly_changes": ["O14–H21", "O3–H21"], "free_energy_at_25_C_kJ_per_mol": {"ωB97M-V": -105.2, "PBE0-D3(BJ)": -83.6, "r²SCAN-D4": -117.6, "LC-ωPBE-D3(BJ)": -100.4, "ωB97M-V in C-PCM": -120.1}, "energy_without_thermal_terms_by_ωB97M-V_kJ_per_mol": -188.3, "centre": "Sn6", "centre's_charge": 2.0, "centre's_neighbours": [{"atoms": "Sn6–O5", "group": "O(Sn), which leaves", "length_ang": 2.028, "bond_order": 0.56, "charge": -1.0, "hydrogen_bonds_accepted": 1}, {"atoms": "Sn6–O8", "group": "OH₂", "length_ang": 2.184, "bond_order": 0.35, "charge": -0.73, "hydrogen_bonds_accepted": 0, "angle_from_the_leaving_atom": 93}, {"atoms": "Sn6–O9", "group": "OH", "length_ang": 2.043, "bond_order": 0.54, "charge": -0.88, "hydrogen_bonds_accepted": 1, "angle_from_the_leaving_atom": 89}, {"atoms": "Sn6–F10", "group": "F", "length_ang": 2.012, "bond_order": 0.47, "charge": -0.68, "hydrogen_bonds_accepted": 0, "angle_from_the_leaving_atom": 177}, {"atoms": "Sn6–O11", "group": "OH₂", "length_ang": 2.237, "bond_order": 0.3, "charge": -0.7, "hydrogen_bonds_accepted": 0, "angle_from_the_leaving_atom": 89}, {"atoms": "Sn6–O13", "group": "OH", "length_ang": 2.012, "bond_order": 0.63, "charge": -0.95, "hydrogen_bonds_accepted": 0, "angle_from_the_leaving_atom": 95}], "other_changing_bonds": [{"atoms": "O3–H16", "length_ang": 1.063, "bond_order": 0.59}, {"atoms": "O3–H21", "length_ang": 1.126, "bond_order": 0.51}, {"atoms": "O5–H16", "length_ang": 1.447, "bond_order": 0.24}, {"atoms": "O14–H21", "length_ang": 1.323, "bond_order": 0.33}]}, "intermediate 1", "saddle 2", "the products' complex"], "barrier_at_25_C_kJ_per_mol": {"ωB97M-V": 46.8, "PBE0-D3(BJ)": 41.4, "r²SCAN-D4": 44.6, "LC-ωPBE-D3(BJ)": 45.1, "ωB97M-V in C-PCM": 46.1}}, "net_reaction": {"about": "That bond's reaction with the neutral reagent, between separate molecules in the continuum with no explicit water, each at 1 mol/L but for water, which is pure. Against eight measured equilibria, ωB97M-V's net reactions are 28 kJ/mol (109%) too favourable for the four in which HF replaces a borate's OH, and 6 (47%) off on average for the rest. Against the NBS tables (Wagman et al., J. Phys. Chem. Ref. Data 11, Suppl. 2, 1982), ωB97M-V in SMD hydrates a lone HF 14 kJ/mol (43%) too weakly, and a water 4 kJ/mol (16%) too strongly, which by itself makes the side with HF too high.", "smiles": "F + [OH][Sn]([OH])([OH])[O][Sn]([OH])([OH])[OH] >> [OH][Sn]([OH])([OH])[F] + [OH][Sn]([OH])([OH])[OH]", "free_energy_at_25_C_kJ_per_mol": {"ωB97M-V": -36.4, "PBE0-D3(BJ)": -34.4, "r²SCAN-D4": -37.4, "LC-ωPBE-D3(BJ)": -36.9, "CCSD(T)": -28.8, "ωB97M-V in C-PCM": -29.8}, "energy_without_thermal_terms_by_ωB97M-V_kJ_per_mol": -13.9}, "other_saddles_or_held_points": {"about": "These are the structures' own B3LYP-D4 energies, with no thermal terms, above the reactants' complex. None is on the paths above.", "list": [{"between": ["intermediate 1", "an intermediate with the bond whole, and a new group other than water on the metal"], "is_a_saddle": true, "energy_kJ_per_mol": 28.7, "changing_bonds_ang": ["Sn–O 2.44", "O–H 1.66", "O–H 1.16", "O–H 1.27"]}, {"between": ["the products' complex", "an intermediate with the bond whole, and a new group other than water on the metal"], "is_a_saddle": true, "energy_kJ_per_mol": 32.3, "changing_bonds_ang": ["O–Sn 3.31"]}]}, "starts_in_the_search": 11230, "series": ["M(OH)₃–OM(OH)₃, in which what changes is the element M", "Sn(OH)₃ bound to a metal through O, in which what changes is the group that leaves", "Sn(OH)₃–OSn(OH)₃ with each etchant"], "structures_ang": {"the separate cluster": ["O -0.421 2.334 -2.634", "Sn 0.180 0.632 -1.827", "O -1.184 -0.805 -1.900", "O 1.748 0.266 -2.974", "O 0.705 0.895 0.064", "Sn 0.072 -0.106 1.635", "O -0.636 1.274 2.857", "O -1.339 -1.302 0.886", "O 1.493 -1.067 2.622", "H -1.204 2.687 -2.177", "H -1.347 -1.128 -0.982", "H 2.152 -0.593 -2.761", "H -0.697 0.946 3.771", "H -1.331 -2.187 1.290", "H 1.810 -1.846 2.132"], "the reactants' complex": ["O 0.849 -0.584 2.452", "Sn 1.928 0.150 0.680", "O 3.732 -0.540 1.254", "O 2.065 2.013 1.436", "O -0.046 0.756 0.132", "Sn -1.853 -0.236 -0.168", "O 1.556 -1.622 -0.278", "O -0.836 -2.010 -0.813", "O -3.679 -0.858 -0.674", "F 0.592 0.639 -2.952", "O -1.639 0.557 -2.118", "O 2.459 0.846 -1.320", "O -1.648 -0.815 1.763", "O -2.744 1.680 0.486", "H 1.209 -1.401 2.837", "H 4.194 0.102 1.816", "H 2.971 2.200 1.729", "H -0.947 -2.216 -1.758", "H 0.200 -1.929 -0.620", "H -4.102 -1.336 0.059", "H -3.464 2.028 -0.071", "H -0.612 0.584 -2.515", "H -2.226 0.162 -2.784", "H -0.029 1.641 -0.267", "H 1.688 0.770 -2.002", "H 2.760 1.770 -1.336", "H -2.100 -1.653 1.952", "H -0.139 -0.750 2.265", "H 1.994 -2.368 0.162", "H -2.133 2.422 0.650"], "saddle 1": ["O -3.153 -0.101 -1.974", "Sn -1.631 -0.131 -0.389", "O -1.524 2.007 -0.342", "O -3.237 -0.263 0.777", "O -0.212 -0.151 1.145", "Sn 1.719 0.795 1.339", "O -1.477 -2.258 -0.615", "O 1.545 0.463 3.303", "O 2.361 -0.860 0.385", "F 1.746 1.356 -1.782", "O 3.437 1.859 1.219", "O -0.304 0.037 -1.903", "O 0.645 2.444 0.842", "O 0.947 -2.959 -0.475", "H -2.896 0.319 -2.815", "H -0.639 2.295 0.136", "H -2.985 -0.188 1.712", "H -2.012 -2.777 0.012", "H -4.028 0.253 -1.734", "H 3.291 -0.788 0.116", "H 2.340 0.773 3.768", "H 1.486 -2.170 -0.183", "H 4.215 1.281 1.259", "H -0.231 -0.997 1.625", "H -0.051 -0.826 -2.272", "H 0.899 0.825 -1.822", "H -2.263 2.432 0.129", "H 1.208 3.127 0.443", "H -0.489 -2.594 -0.557", "H 1.291 -3.204 -1.348"], "intermediate 1": ["O 1.528 -0.902 2.331", "Sn 1.856 -0.511 0.164", "O 3.181 0.926 0.632", "O 3.243 -1.942 -0.080", "O 0.240 0.875 0.386", "Sn -1.477 1.357 -0.712", "O 1.753 0.031 -1.951", "O -0.193 1.677 -2.262", "O -3.269 1.571 -1.582", "F -1.395 3.195 0.063", "O -2.430 0.670 1.136", "O 0.346 -1.866 -0.132", "O -1.630 -0.744 -1.266", "O -1.129 -1.407 2.126", "H 1.842 -0.194 2.920", "H 2.757 1.800 0.648", "H 4.137 -1.578 0.020", "H 1.010 0.708 -2.173", "H -0.641 1.659 -3.123", "H -3.548 2.500 -1.572", "H -1.608 -2.088 2.624", "H -0.787 -1.838 1.307", "H -3.379 0.478 1.045", "H 0.263 1.319 1.250", "H -1.999 -0.139 1.561", "H 0.671 -2.720 -0.461", "H -0.848 -1.295 -0.891", "H -1.643 -0.884 -2.228", "H 2.585 0.388 -2.306", "H 0.564 -1.046 2.528"], "saddle 2": ["O -1.467 -1.969 0.302", "Sn -0.357 -1.060 -1.320", "O 1.371 -1.272 -0.233", "O -0.216 -2.761 -2.351", "O -1.091 0.655 -0.609", "Sn -0.170 1.153 2.349", "O 0.699 0.109 -2.839", "O -1.456 -0.398 2.346", "O 0.571 1.489 4.162", "F -1.664 2.496 2.414", "O 0.785 2.147 0.887", "O -2.217 -0.946 -2.558", "O 1.372 -0.306 2.059", "O 2.195 1.717 -1.463", "H -1.204 -2.870 0.557", "H 2.149 -0.948 -0.717", "H 0.604 -3.221 -2.108", "H 1.315 0.784 -2.381", "H -2.368 -0.086 2.479", "H 0.032 2.136 4.647", "H 1.744 1.862 -0.595", "H 2.329 2.602 -1.835", "H 0.479 3.068 0.848", "H -0.391 1.327 -0.510", "H -2.911 -0.354 -2.219", "H -2.648 -1.789 -2.784", "H 1.391 -0.729 1.091", "H 1.346 -1.042 2.693", "H 1.245 -0.410 -3.455", "H -1.465 -1.385 1.145"], "the products' complex": ["O 0.954 -1.561 -0.224", "Sn -0.534 -1.955 1.132", "O 0.689 -3.178 2.176", "O -2.214 -2.588 2.052", "O -0.294 -0.182 2.153", "Sn 0.639 2.386 -0.642", "O 2.515 2.880 -1.116", "O 1.005 0.510 -1.597", "O 0.020 3.170 -2.632", "F 0.162 4.159 0.150", "O -1.035 -3.562 -0.405", "O -1.251 1.709 -0.477", "O 1.163 1.604 1.263", "O -1.784 -0.778 -0.225", "H 1.832 -1.753 0.143", "H 0.208 -3.610 2.899", "H -2.973 -2.038 1.802", "H 2.693 3.810 -0.901", "H 0.987 -0.364 -0.992", "H -0.774 2.763 -3.024", "H -0.168 -0.312 3.107", "H -0.260 -3.958 -0.840", "H 0.704 3.173 -3.325", "H -1.561 -4.301 -0.053", "H -1.784 2.252 0.127", "H 1.824 0.484 -2.120", "H 0.556 0.813 1.659", "H 2.096 1.348 1.354", "H -1.865 -1.140 -1.123", "H -1.552 0.217 -0.320"], "saddle 3": ["O -3.318 0.081 -1.633", "Sn -1.698 0.161 -0.466", "O -1.889 2.102 0.142", "O -3.091 -0.526 1.117", "O -0.281 -0.182 0.887", "Sn 1.390 0.727 1.335", "O -1.298 -1.950 -0.970", "O 3.082 1.426 0.581", "O 1.472 1.073 3.290", "F 1.900 0.066 -1.399", "O 2.192 -1.336 1.560", "O -0.352 0.632 -2.085", "O 0.428 2.669 1.044", "O 1.311 -2.358 -0.748", "H -3.077 -0.138 -2.548", "H -2.342 2.667 -0.504", "H -3.763 -1.180 0.854", "H -1.626 -2.241 -1.838", "H 1.928 -1.903 0.777", "H 1.750 0.282 3.778", "H 3.083 1.099 -0.341", "H 1.620 -1.495 -1.145", "H 3.160 -1.394 1.637", "H -2.662 -0.873 1.920", "H 0.652 0.429 -1.841", "H -0.404 1.557 -2.383", "H -0.520 2.577 0.649", "H 0.926 3.293 0.488", "H -0.321 -2.196 -0.917", "H 1.748 -3.070 -1.241"], "intermediate 2": ["O 2.208 -0.851 -0.990", "Sn 0.942 -1.177 0.605", "O -0.375 -1.992 -0.745", "O 2.266 -0.996 2.111", "O 0.204 0.694 0.612", "Sn -0.548 1.714 -0.882", "O -0.615 -1.717 2.099", "O -0.982 2.926 -2.401", "O -1.392 -0.003 -1.901", "F -2.312 1.949 0.083", "O 1.350 1.377 -1.934", "O 1.625 -3.321 0.798", "O 0.265 3.507 0.159", "O -2.711 -0.156 1.833", "H 1.778 0.488 -1.632", "H -1.060 -2.529 -0.317", "H 2.345 -0.063 2.366", "H -1.430 -1.120 2.009", "H -1.874 3.298 -2.306", "H -1.022 -0.892 -1.500", "H -1.241 -0.018 -2.862", "H -2.574 0.593 1.211", "H 1.300 1.373 -2.905", "H -3.491 -0.625 1.499", "H 0.952 -3.994 0.591", "H 2.004 -3.568 1.660", "H 0.624 4.213 -0.408", "H 0.939 3.318 0.836", "H -0.307 -1.634 3.018", "H 3.135 -0.792 -0.708"], "saddle 4": ["O 0.171 -2.308 0.912", "Sn 1.356 -0.968 -0.093", "O -0.597 -0.239 -2.800", "O 3.140 -1.820 0.263", "O -0.181 0.305 -0.423", "Sn -1.666 0.940 0.805", "O 1.824 0.197 1.701", "O -1.771 -0.975 1.848", "O -0.243 1.608 2.112", "F -3.076 1.619 2.069", "O -1.536 2.969 -0.129", "O 2.532 0.666 -1.112", "O -3.158 0.529 -0.480", "O 1.109 -1.765 -2.018", "H 0.675 -2.846 1.544", "H -0.541 0.164 -1.817", "H 3.328 -2.500 -0.404", "H 1.026 0.784 1.987", "H -2.614 -1.446 1.735", "H -0.587 1.705 3.014", "H 0.186 -1.026 -2.611", "H 0.841 -2.699 -2.003", "H -2.359 3.287 -0.540", "H -1.227 3.682 0.457", "H 2.027 1.219 -1.733", "H 3.325 0.367 -1.592", "H -0.241 0.418 -3.421", "H -2.817 0.081 -1.270", "H 2.089 -0.337 2.469", "H -1.015 -1.609 1.528"]}, "run_times": ["search by a learned potential (OrbMol-v2) plus a model of solvation (30 atoms): 1,044 s on 32 vCPUs (AMD EPYC).", "convergence of saddles, with the descents to their ends, by B3LYP-D4 in C-PCM water, in PySCF, 10 runs (30 atoms): 846 to 2,199 s each on 16 vCPUs (AMD EPYC, Intel Xeon).", "relaxation of the lowest candidates by B3LYP-D4 in C-PCM water, in PySCF, 6 runs (30 atoms): 418 to 764 s each on 16 vCPUs (AMD EPYC, Intel Xeon).", "search by a learned potential (OrbMol-v2) plus a model of solvation, 5 runs (15 to 30 atoms): 139 to 1,657 s each on 16 vCPUs (AMD EPYC, Intel Xeon).", "vibrations by B3LYP-D4 in C-PCM water, in PySCF, 9 runs (30 atoms): 927 to 1,912 s each on 32 vCPUs (AMD EPYC, Intel Xeon).", "def2-TZVPD single points in PySCF, in four functionals in SMD water, and in ωB97M-V also in C-PCM and a vacuum, 13 runs (30 atoms): 1,001 to 1,478 s each on 8 vCPUs (AMD EPYC, Intel Xeon).", "relaxation of the lowest candidates by B3LYP-D4 in C-PCM water, in PySCF (15 atoms): 288 s on 8 vCPUs (AMD EPYC).", "vibrations by B3LYP-D4 in C-PCM water, in PySCF (15 atoms): 254 s on 16 vCPUs (AMD EPYC).", "relaxation of the lowest candidates by B3LYP-D4 in C-PCM water, in PySCF, 8 runs (2 to 15 atoms): 12 to 165 s each on 4 vCPUs (AMD EPYC, Intel Xeon).", "vibrations by B3LYP-D4 in C-PCM water, in PySCF, 4 runs (2 to 15 atoms): 7 to 311 s each on 4 vCPUs (AMD EPYC, Intel Xeon).", "search by a learned potential (OrbMol-v2) plus a model of solvation, 3 runs (2 to 9 atoms): 11 to 213 s each on 4 vCPUs (AMD EPYC).", "def2-TZVPD single points in PySCF, in four functionals in SMD water, and in ωB97M-V also in C-PCM and a vacuum, 5 runs (2 to 15 atoms): 11 to 378 s each on 4 vCPUs (AMD EPYC)."]}